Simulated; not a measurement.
{"formula": "BaLaAlTe4", "space_group": "P2_1/m", "property": "refractive index and optical absorption", "method": {"name": "r²SCAN+rVV10 by independent particles, moved to HSE06's gap, without excitons, local fields, phonons or spin–orbit coupling", "program": "dft", "known_error": "In our tests on 54 crystals with direct gaps over 1.2 eV, it missed the refractive index measured below the gap by 3% on average, while Abbe numbers were about a quarter too high, and absorption near the edge was often only half the measured."}, "notes": ["If p, d or f levels of Te form a band edge, spin–orbit coupling mixes them, which can brighten a weak or forbidden transition, though not one that parity forbids, and can shrink the spread between polarisations. r²SCAN+rVV10 misplaces the f levels of La, so the transitions from or to them are unreliable.", "The onsets share the error of HSE06's gap. In our tests on 150 semiconductors to which it gave 1 to 4 eV, HSE06 missed the measured gap by 0.3 eV on average, and was up to about 1 eV too narrow in ionic ones.", "Coordinates of k are in the reciprocal axes of the conventional cell.", "The remaining notes are on the crystal's structure and ground state.", "Without spin–orbit coupling, a narrow gap in r²SCAN+rVV10 of a compound of Sb, Te, Hg or Tl can be too wide as well as too narrow.", "With spin–orbit coupling a gap in r²SCAN+rVV10 is usually too narrow, so it needn't be nearer the real one than the gap without."], "caution": "Some of these results are doubtful; see the notes after them.", "values": {"refractive_index_at_long_wavelengths": 2.71, "electronic_permittivity": 7.34, "refractive_index_at_589_nm": 3.06, "refractive_index_at_589_nm_by_polarisation": {"at 38° from c": 2.99, "at 20° from a": 3.07, "along b": 3.13}, "birefringence_at_long_wavelengths": 0.05, "birefringence_at_589_nm": 0.14, "abbe_number": null, "onset_of_direct_absorption_at_1_per_μm_eV": 2.34, "onset_above_band_gap_eV": 1.09, "onset_of_direct_absorption_at_10_per_μm_eV": 2.78, "direct_absorption_at_589_nm_per_μm": 0.15, "efficiency_of_an_ideal_solar_cell_0.5_μm_thick_by_direct_absorption_percent": 8.4}, "structure": {"cell": {"a": 7.41, "b": 7.55, "c": 9.307, "beta": 107.71}, "sites": [["Ba", "2e", 0.2405, 0.25, 0.0587], ["La", "2e", 0.2339, 0.25, 0.558], ["Al", "2e", 0.7724, 0.25, 0.684], ["Te", "2e", 0.5703, 0.25, 0.4046], ["Te", "2e", 0.5831, 0.25, 0.8756], ["Te", "4f", 0.0126, 0.5108, 0.7342]], "relaxed_in": "r²SCAN+rVV10", "starting_structure": "a calculated one from the Alexandria database"}, "ground_state": {"method": "r²SCAN+rVV10", "program": "dft", "energy_above_hull_meV_per_atom": 40, "magnetic_order": "none"}, "notes_on_the_results": {"notes": ["Every transition is moved up by 0.29 eV, which makes the least direct gap 1.63 eV, as in HSE06. The band gap in HSE06 is 1.25 eV, and without phonons nothing is absorbed between the two.", "The transition across r²SCAN+rVV10's least direct gap, at a point near k = (0.39, 0, −0.02), is forbidden or nearly so: its Kane energy 2|p|²/m is under 0.01 eV. The first transition at that point whose mean Kane energy is 1 eV or more lies 1.13 eV higher.", "Direct absorption that is under 1 per μm, but can still matter in a thick piece, begins at the least direct gap of 1.63 eV.", "Some polarisation reaches 1 per μm at 2.21 eV, and at 2.44 eV all of them do, a spread of 0.23 eV. The first polarisation lies along b and the last perpendicular to the ab plane, 90° apart.", "Up to 9 eV, the mean ε₂, smoothed, has a peak of 12 at 4.6 eV.", "Light of 589 nm lies above the direct gap, so the index there is the real part of a complex one, which we haven't tested and which can change fast with the wavelength. The mean index rises by 0.3919 from 656 to 486 nm, for an Abbe number of 5.3, which doesn't count, since the crystal absorbs at or near those wavelengths.", "Sunlight (AM1.5G) offers 37.7 mA/cm² above the band gap of 1.25 eV, of which a film 500 nm thick on a mirror, with no reflection at its front, absorbs 10.0 by direct transitions. With only the radiative loss of a perfect absorber with that gap, a film's efficiency would be 8.4%. With so indirect a gap a real film also absorbs with a phonon's help, as silicon does, and could be far more efficient.", "Spin–orbit coupling, which is left out, narrows the least direct gap by 0.06 eV, and may move the onsets by as much."]}, "run_times": {"this_property": ["HSE06 single point with band energies (14 atoms, 30 k-points, bands at 4 k-points): 26 s on 32 vCPUs (AMD EPYC).", "r²SCAN+rVV10 single point with independent-particle optics, 2 runs (14 atoms, 36 k-points): 57 s (1 k-point for the optics, 58 empty bands) and 16 min (119 empty bands) on 4 vCPUs (AMD EPYC).", "Together these used 81 vCPU-minutes."]}}